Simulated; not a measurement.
{"series": "Dopants on 3.12% of the Zn sites of ZnSe (6.9×10²⁰ cm⁻³)", "what_changes": "the dopant", "about": "These values are gathered from the members' own records, and the series may have further members that aren't given here. A pair of members is compared in the methods that have both. The methods disagree on it if two put it in opposite orders, each by more than any stated margin, and it's otherwise too close to tell if one is within that margin. Signs are counted likewise. A percentage is null where the mean size is within the margin. Agreement between methods doesn't show that they're right.", "quantities": [{"quantity": "free electrons for each dopant, with holes negative", "methods_and_checks": ["Plane-wave PAW calculations in VASP 6.6.1 (our patched build) of ordered supercells with the undoped lattice, on r²SCAN's structures (with rVV10 in a layered host), with no spin–orbit coupling. Our own script unfolds their bands onto the host's."], "members": [{"member": "Li", "HSE06": -1.0, "r²SCAN": -1.0, "TASK": -1.0, "LAK": -1.0}, {"member": "Na", "HSE06": -1.0, "r²SCAN": -1.0, "TASK": -1.0, "LAK": -1.0}, {"member": "Al", "HSE06": 1.0, "r²SCAN": 1.0, "TASK": 1.0, "LAK": 1.0}, {"member": "Cu", "note": "In r²SCAN, TASK and LAK it has a moment. In r²SCAN, TASK and LAK its carriers are neither clearly free nor clearly bound. In r²SCAN, TASK and LAK a band edge isn't well defined."}, {"member": "Ga", "note": "In r²SCAN, TASK and LAK it has a moment. In r²SCAN, TASK and LAK its carriers are neither clearly free nor clearly bound. In r²SCAN, TASK and LAK a band edge isn't well defined."}, {"member": "In", "note": "In r²SCAN, TASK and LAK it has a moment. In r²SCAN, TASK and LAK its carriers are neither clearly free nor clearly bound. In r²SCAN, TASK and LAK a band edge isn't well defined."}], "agreement": {"margin": 0.15, "all methods": {"on_each_member's_sign": {"agree": 3, "disagree": 0}, "on_each_pair's_order": {"agree": 2, "disagree": 0, "too_close_to_tell": 1}}, "r²SCAN against HSE06": {"on_each_member's_sign": {"agree": 3, "disagree": 0}, "on_each_pair's_order": {"agree": 2, "disagree": 0, "too_close_to_tell": 1}, "mean_difference": 0.0, "mean_absolute_difference_as_percent_of_the_mean_size": 0.0, "mean_absolute_difference_in_changes_between_members_as_percent_of_their_mean_size": 0.0}, "TASK against HSE06": {"on_each_member's_sign": {"agree": 3, "disagree": 0}, "on_each_pair's_order": {"agree": 2, "disagree": 0, "too_close_to_tell": 1}, "mean_difference": 0.0, "mean_absolute_difference_as_percent_of_the_mean_size": 0.0, "mean_absolute_difference_in_changes_between_members_as_percent_of_their_mean_size": 0.0}, "LAK against HSE06": {"on_each_member's_sign": {"agree": 3, "disagree": 0}, "on_each_pair's_order": {"agree": 2, "disagree": 0, "too_close_to_tell": 1}, "mean_difference": 0.0, "mean_absolute_difference_as_percent_of_the_mean_size": 0.0, "mean_absolute_difference_in_changes_between_members_as_percent_of_their_mean_size": 0.0}}}, {"quantity": "the change in the gap between the host's band edges, at the undoped lattice, in eV", "methods_and_checks": ["Plane-wave PAW calculations in VASP 6.6.1 (our patched build) of ordered supercells with the undoped lattice, on r²SCAN's structures (with rVV10 in a layered host), with no spin–orbit coupling. Our own script unfolds their bands onto the host's. None of these functionals has the carriers' dynamical screening, which narrows a real doped crystal's gap, and only the hybrid has part of their exchange. The gap's narrowing by carriers missed our check: for Si in β-Ga₂O₃ and Zn in GaAs, HSE06 gave only about 12% of that inferred from measurements, and the meta-GGAs about 5%. For 11 isovalent dopants in tetrahedral hosts and In₂O₃, HSE06's change of gap, with the lattice free, always had the measured sign, and a median error of 0.02 eV, or 18% (15 to 34% in the meta-GGAs). It missed our check on the differences between one host's dopants. The array's shape matters. For 147 dopants in two shapes of cell, scaled to one concentration, r²SCAN's change of gap differed by a median of 0.012 eV (28% of it), and for one in ten by over 0.04 eV, or more than its own size. The edges are the host's own, at Γ and at Γ, and each is the mean of any states that the dopant splits, at one k-point of the cell. Its own states, a split-off one or another valley may lie further into the gap."], "members": [{"member": "Li", "HSE06": 0.035, "r²SCAN": 0.061, "TASK": 0.057, "LAK": 0.051}, {"member": "Na", "HSE06": 0.01, "r²SCAN": 0.031, "TASK": 0.028, "LAK": 0.023}, {"member": "Al", "HSE06": -0.063, "r²SCAN": 0.002, "TASK": -0.014, "LAK": 0.004}, {"member": "Cu", "note": "In r²SCAN, TASK and LAK it has a moment. In r²SCAN, TASK and LAK its carriers are neither clearly free nor clearly bound. In r²SCAN, TASK and LAK a band edge isn't well defined."}, {"member": "Ga", "note": "In r²SCAN, TASK and LAK it has a moment. In r²SCAN, TASK and LAK its carriers are neither clearly free nor clearly bound. In r²SCAN, TASK and LAK a band edge isn't well defined."}, {"member": "In", "note": "In r²SCAN, TASK and LAK it has a moment. In r²SCAN, TASK and LAK its carriers are neither clearly free nor clearly bound. In r²SCAN, TASK and LAK a band edge isn't well defined."}], "agreement": {"margin": 0.01, "all methods": {"on_each_member's_sign": {"agree": 1, "disagree": 0, "too_close_to_tell": 2}, "on_each_pair's_order": {"agree": 3, "disagree": 0}}, "r²SCAN against HSE06": {"on_each_member's_sign": {"agree": 1, "disagree": 0, "too_close_to_tell": 2}, "on_each_pair's_order": {"agree": 3, "disagree": 0}, "mean_difference": 0.0373, "mean_absolute_difference_as_percent_of_the_mean_size": 103.7, "mean_absolute_difference_in_changes_between_members_as_percent_of_their_mean_size": 44.9}, "TASK against HSE06": {"on_each_member's_sign": {"agree": 2, "disagree": 0, "too_close_to_tell": 1}, "on_each_pair's_order": {"agree": 3, "disagree": 0}, "mean_difference": 0.0297, "mean_absolute_difference_as_percent_of_the_mean_size": 82.4, "mean_absolute_difference_in_changes_between_members_as_percent_of_their_mean_size": 31.6}, "LAK against HSE06": {"on_each_member's_sign": {"agree": 1, "disagree": 0, "too_close_to_tell": 2}, "on_each_pair's_order": {"agree": 3, "disagree": 0}, "mean_difference": 0.032, "mean_absolute_difference_as_percent_of_the_mean_size": 88.9, "mean_absolute_difference_in_changes_between_members_as_percent_of_their_mean_size": 55.1}}}, {"quantity": "the change in the gap once the lattice is free, in eV", "methods_and_checks": ["Plane-wave PAW calculations in VASP 6.6.1 (our patched build) of ordered supercells with the undoped lattice, on r²SCAN's structures (with rVV10 in a layered host), with no spin–orbit coupling. Our own script unfolds their bands onto the host's. None of these functionals has the carriers' dynamical screening, which narrows a real doped crystal's gap, and only the hybrid has part of their exchange. The gap's narrowing by carriers missed our check: for Si in β-Ga₂O₃ and Zn in GaAs, HSE06 gave only about 12% of that inferred from measurements, and the meta-GGAs about 5%. For 11 isovalent dopants in tetrahedral hosts and In₂O₃, HSE06's change of gap, with the lattice free, always had the measured sign, and a median error of 0.02 eV, or 18% (15 to 34% in the meta-GGAs). It missed our check on the differences between one host's dopants. The array's shape matters. For 147 dopants in two shapes of cell, scaled to one concentration, r²SCAN's change of gap differed by a median of 0.012 eV (28% of it), and for one in ten by over 0.04 eV, or more than its own size. The edges are the host's own, at Γ and at Γ, and each is the mean of any states that the dopant splits, at one k-point of the cell. Its own states, a split-off one or another valley may lie further into the gap. To that is added the undoped host's change of gap, in r²SCAN, under the strain that would free the doped cell."], "members": [{"member": "Li", "HSE06": 0.039, "r²SCAN": 0.064, "TASK": 0.06, "LAK": 0.055}, {"member": "Na", "HSE06": -0.027, "r²SCAN": -0.006, "TASK": -0.009, "LAK": -0.014}, {"member": "Al", "HSE06": -0.102, "r²SCAN": -0.037, "TASK": -0.053, "LAK": -0.035}, {"member": "Cu", "note": "In r²SCAN, TASK and LAK it has a moment. In r²SCAN, TASK and LAK its carriers are neither clearly free nor clearly bound. In r²SCAN, TASK and LAK a band edge isn't well defined."}, {"member": "Ga", "note": "In r²SCAN, TASK and LAK it has a moment. In r²SCAN, TASK and LAK its carriers are neither clearly free nor clearly bound. In r²SCAN, TASK and LAK a band edge isn't well defined."}, {"member": "In", "note": "In r²SCAN, TASK and LAK it has a moment. In r²SCAN, TASK and LAK its carriers are neither clearly free nor clearly bound. In r²SCAN, TASK and LAK a band edge isn't well defined."}], "agreement": {"margin": 0.01, "all methods": {"on_each_member's_sign": {"agree": 2, "disagree": 0, "too_close_to_tell": 1}, "on_each_pair's_order": {"agree": 3, "disagree": 0}}, "r²SCAN against HSE06": {"on_each_member's_sign": {"agree": 2, "disagree": 0, "too_close_to_tell": 1}, "on_each_pair's_order": {"agree": 3, "disagree": 0}, "mean_difference": 0.037, "mean_absolute_difference_as_percent_of_the_mean_size": 66.1, "mean_absolute_difference_in_changes_between_members_as_percent_of_their_mean_size": 31.2}, "TASK against HSE06": {"on_each_member's_sign": {"agree": 2, "disagree": 0, "too_close_to_tell": 1}, "on_each_pair's_order": {"agree": 3, "disagree": 0}, "mean_difference": 0.0293, "mean_absolute_difference_as_percent_of_the_mean_size": 52.4, "mean_absolute_difference_in_changes_between_members_as_percent_of_their_mean_size": 22.0}, "LAK against HSE06": {"on_each_member's_sign": {"agree": 3, "disagree": 0}, "on_each_pair's_order": {"agree": 3, "disagree": 0}, "mean_difference": 0.032, "mean_absolute_difference_as_percent_of_the_mean_size": 57.1, "mean_absolute_difference_in_changes_between_members_as_percent_of_their_mean_size": 38.3}}}, {"quantity": "the Fermi level's depth into the valence band, in eV", "methods_and_checks": ["Plane-wave PAW calculations in VASP 6.6.1 (our patched build) of ordered supercells with the undoped lattice, on r²SCAN's structures (with rVV10 in a layered host), with no spin–orbit coupling. Our own script unfolds their bands onto the host's. The rise of the absorption edge, or of the Fermi level over the valence edge, missed our check: for 10 donors in oxides and GaN, HSE06's was always above the measured one, by a median of 0.24 eV, or 82%, and the meta-GGAs' by 0.23 to 0.29 eV. It had the right order in 39 of the 41 pairs of one lab's samples that differ by over 0.05 eV. Between two shapes of cell, for 120 donors and acceptors in r²SCAN, the dopant's effect on the Fermi level differed by a median of 0.006 eV (2% of its depth), and for one in ten by over 0.04 eV (9%). Its effect on the mass differed by under 4% of the mass for nine in ten."], "members": [{"member": "Li", "HSE06": 0.145, "r²SCAN": 0.137, "TASK": 0.138, "LAK": 0.135}, {"member": "Na", "HSE06": 0.131, "r²SCAN": 0.124, "TASK": 0.125, "LAK": 0.122}], "agreement": {"margin": 0.03, "all methods": {"on_each_member's_sign": {"agree": 2, "disagree": 0}, "on_each_pair's_order": {"agree": 0, "disagree": 0, "too_close_to_tell": 1}}, "r²SCAN against HSE06": {"on_each_member's_sign": {"agree": 2, "disagree": 0}, "on_each_pair's_order": {"agree": 0, "disagree": 0, "too_close_to_tell": 1}, "mean_difference": -0.0075, "mean_absolute_difference_as_percent_of_the_mean_size": 5.4, "mean_absolute_difference_in_changes_between_members_as_percent_of_their_mean_size": null}, "TASK against HSE06": {"on_each_member's_sign": {"agree": 2, "disagree": 0}, "on_each_pair's_order": {"agree": 0, "disagree": 0, "too_close_to_tell": 1}, "mean_difference": -0.0065, "mean_absolute_difference_as_percent_of_the_mean_size": 4.7, "mean_absolute_difference_in_changes_between_members_as_percent_of_their_mean_size": null}, "LAK against HSE06": {"on_each_member's_sign": {"agree": 2, "disagree": 0}, "on_each_pair's_order": {"agree": 0, "disagree": 0, "too_close_to_tell": 1}, "mean_difference": -0.0095, "mean_absolute_difference_as_percent_of_the_mean_size": 6.9, "mean_absolute_difference_in_changes_between_members_as_percent_of_their_mean_size": null}}}, {"quantity": "the holes' optical mass, in free electron masses", "methods_and_checks": ["Plane-wave PAW calculations in VASP 6.6.1 (our patched build) of ordered supercells with the undoped lattice, on r²SCAN's structures (with rVV10 in a layered host), with no spin–orbit coupling. Our own script unfolds their bands onto the host's. The masses missed our check against measured plasma energies: for 10 pairs of host and dopant, HSE06's median error was 32%, and the meta-GGAs' 19 to 34%. In HSE06, Mo in In₂O₃ got no mass, and counts as a miss. P in Ge was within 1%, Sn in In₂O₃ about 10% too light, C in GaAs 45% too heavy, and Nb in SrTiO₃ 65% too light. Two labs' masses for Al in ZnO themselves differ by a factor of 1.8. Between two shapes of cell, for 120 donors and acceptors in r²SCAN, the dopant's effect on the Fermi level differed by a median of 0.006 eV (2% of its depth), and for one in ten by over 0.04 eV (9%). Its effect on the mass differed by under 4% of the mass for nine in ten."], "members": [{"member": "Li", "HSE06": 0.677, "r²SCAN": 0.71, "TASK": 0.713, "LAK": 0.733}, {"member": "Na", "HSE06": 0.73, "r²SCAN": 0.769, "TASK": 0.777, "LAK": 0.791}], "agreement": {"margin": 0.06, "all methods": {"on_each_member's_sign": {"agree": 2, "disagree": 0}, "on_each_pair's_order": {"agree": 0, "disagree": 0, "too_close_to_tell": 1}}, "r²SCAN against HSE06": {"on_each_member's_sign": {"agree": 2, "disagree": 0}, "on_each_pair's_order": {"agree": 0, "disagree": 0, "too_close_to_tell": 1}, "mean_difference": 0.036, "mean_absolute_difference_as_percent_of_the_mean_size": 5.1, "mean_absolute_difference_in_changes_between_members_as_percent_of_their_mean_size": null}, "TASK against HSE06": {"on_each_member's_sign": {"agree": 2, "disagree": 0}, "on_each_pair's_order": {"agree": 0, "disagree": 0, "too_close_to_tell": 1}, "mean_difference": 0.0415, "mean_absolute_difference_as_percent_of_the_mean_size": 5.9, "mean_absolute_difference_in_changes_between_members_as_percent_of_their_mean_size": null}, "LAK against HSE06": {"on_each_member's_sign": {"agree": 2, "disagree": 0}, "on_each_pair's_order": {"agree": 0, "disagree": 0, "too_close_to_tell": 1}, "mean_difference": 0.0585, "mean_absolute_difference_as_percent_of_the_mean_size": 8.3, "mean_absolute_difference_in_changes_between_members_as_percent_of_their_mean_size": null}}}, {"quantity": "the holes' optical mass over that of the undoped host's rigid bands with as many, less one, in %", "methods_and_checks": ["Plane-wave PAW calculations in VASP 6.6.1 (our patched build) of ordered supercells with the undoped lattice, on r²SCAN's structures (with rVV10 in a layered host), with no spin–orbit coupling. Our own script unfolds their bands onto the host's. Between two shapes of cell, for 120 donors and acceptors in r²SCAN, the dopant's effect on the Fermi level differed by a median of 0.006 eV (2% of its depth), and for one in ten by over 0.04 eV (9%). Its effect on the mass differed by under 4% of the mass for nine in ten."], "members": [{"member": "Li", "HSE06": 2.0, "r²SCAN": 3.0, "TASK": 4.0, "LAK": 3.0}, {"member": "Na", "HSE06": 10.0, "r²SCAN": 12.0, "TASK": 13.0, "LAK": 12.0}], "agreement": {"margin": 8.0, "all methods": {"on_each_member's_sign": {"agree": 1, "disagree": 0, "too_close_to_tell": 1}, "on_each_pair's_order": {"agree": 0, "disagree": 0, "too_close_to_tell": 1}}, "r²SCAN against HSE06": {"on_each_member's_sign": {"agree": 1, "disagree": 0, "too_close_to_tell": 1}, "on_each_pair's_order": {"agree": 0, "disagree": 0, "too_close_to_tell": 1}, "mean_difference": 1.5, "mean_absolute_difference_as_percent_of_the_mean_size": null, "mean_absolute_difference_in_changes_between_members_as_percent_of_their_mean_size": null}, "TASK against HSE06": {"on_each_member's_sign": {"agree": 1, "disagree": 0, "too_close_to_tell": 1}, "on_each_pair's_order": {"agree": 0, "disagree": 0, "too_close_to_tell": 1}, "mean_difference": 2.5, "mean_absolute_difference_as_percent_of_the_mean_size": null, "mean_absolute_difference_in_changes_between_members_as_percent_of_their_mean_size": null}, "LAK against HSE06": {"on_each_member's_sign": {"agree": 1, "disagree": 0, "too_close_to_tell": 1}, "on_each_pair's_order": {"agree": 0, "disagree": 0, "too_close_to_tell": 1}, "mean_difference": 1.5, "mean_absolute_difference_as_percent_of_the_mean_size": null, "mean_absolute_difference_in_changes_between_members_as_percent_of_their_mean_size": null}}}, {"quantity": "the rise of the vertical absorption edge with holes, at the undoped lattice, in eV", "methods_and_checks": ["Plane-wave PAW calculations in VASP 6.6.1 (our patched build) of ordered supercells with the undoped lattice, on r²SCAN's structures (with rVV10 in a layered host), with no spin–orbit coupling. Our own script unfolds their bands onto the host's. None of these functionals has the carriers' dynamical screening, which narrows a real doped crystal's gap, and only the hybrid has part of their exchange. The rise of the absorption edge, or of the Fermi level over the valence edge, missed our check: for 10 donors in oxides and GaN, HSE06's was always above the measured one, by a median of 0.24 eV, or 82%, and the meta-GGAs' by 0.23 to 0.29 eV. It had the right order in 39 of the 41 pairs of one lab's samples that differ by over 0.05 eV."], "members": [{"member": "Li", "HSE06": 0.303, "r²SCAN": 0.32, "TASK": 0.311, "LAK": 0.304}, {"member": "Na", "HSE06": 0.264, "r²SCAN": 0.277, "TASK": 0.269, "LAK": 0.262}], "agreement": {"margin": 0.03, "all methods": {"on_each_member's_sign": {"agree": 2, "disagree": 0}, "on_each_pair's_order": {"agree": 1, "disagree": 0}}, "r²SCAN against HSE06": {"on_each_member's_sign": {"agree": 2, "disagree": 0}, "on_each_pair's_order": {"agree": 1, "disagree": 0}, "mean_difference": 0.015, "mean_absolute_difference_as_percent_of_the_mean_size": 5.3, "mean_absolute_difference_in_changes_between_members_as_percent_of_their_mean_size": 10.3}, "TASK against HSE06": {"on_each_member's_sign": {"agree": 2, "disagree": 0}, "on_each_pair's_order": {"agree": 1, "disagree": 0}, "mean_difference": 0.0065, "mean_absolute_difference_as_percent_of_the_mean_size": 2.3, "mean_absolute_difference_in_changes_between_members_as_percent_of_their_mean_size": 7.7}, "LAK against HSE06": {"on_each_member's_sign": {"agree": 2, "disagree": 0}, "on_each_pair's_order": {"agree": 1, "disagree": 0}, "mean_difference": -0.0005, "mean_absolute_difference_as_percent_of_the_mean_size": 0.5, "mean_absolute_difference_in_changes_between_members_as_percent_of_their_mean_size": 7.7}}}, {"quantity": "the lattice's mean linear strain over the dopants' density, in Å³", "methods_and_checks": [{"for": ["Li", "Na", "Cu", "Ga", "In"], "about": "r²SCAN in VASP 6.6.1 (our patched build): the stress of an ordered supercell, relaxed at the undoped lattice, over the host's stiffness. Against measured lattices, for 17 dopants in Si, Ge, diamond, GaAs, GaSb and two oxides, the median error in the strain over the dopants' density was 0.25 Å³, or 9%, with every sign right, which passed our check. In those oxides, Nb's in SrTiO₃ was 1% too large, and Sn's in In₂O₃ 37% too small. It has no layered host."}, {"for": ["Al"], "about": "r²SCAN in VASP 6.6.1 (our patched build): the stress of an ordered supercell, relaxed at the undoped lattice, over the host's stiffness. Against measured lattices, for 17 dopants in Si, Ge, diamond, GaAs, GaSb and two oxides, the median error in the strain over the dopants' density was 0.25 Å³, or 9%, with every sign right, which passed our check. In those oxides, Nb's in SrTiO₃ was 1% too large, and Sn's in In₂O₃ 37% too small. It has no layered host. "}], "members": [{"member": "Li", "r²SCAN": -0.38}, {"member": "Na", "r²SCAN": 4.2}, {"member": "Al", "r²SCAN": 4.41}, {"member": "Cu", "note": "In r²SCAN, TASK and LAK it has a moment. In r²SCAN, TASK and LAK its carriers are neither clearly free nor clearly bound. In r²SCAN, TASK and LAK a band edge isn't well defined.", "r²SCAN": -1.72}, {"member": "Ga", "note": "In r²SCAN, TASK and LAK it has a moment. In r²SCAN, TASK and LAK its carriers are neither clearly free nor clearly bound. In r²SCAN, TASK and LAK a band edge isn't well defined.", "r²SCAN": 3.68}, {"member": "In", "note": "In r²SCAN, TASK and LAK it has a moment. In r²SCAN, TASK and LAK its carriers are neither clearly free nor clearly bound. In r²SCAN, TASK and LAK a band edge isn't well defined.", "r²SCAN": 7.08}]}, {"quantity": "the gap between the cell's own filled and empty bands, at the undoped lattice, in eV", "methods_and_checks": ["Plane-wave PAW calculations in VASP 6.6.1 (our patched build) of ordered supercells with the undoped lattice, on r²SCAN's structures (with rVV10 in a layered host), with no spin–orbit coupling. Our own script unfolds their bands onto the host's. It's over the k-points that were run, and counts the dopant's own bands. It's negative where they overlap, and isn't given where the carriers are clearly free or a band is partly filled."], "members": [{"member": "Cu", "note": "In r²SCAN, TASK and LAK it has a moment. In r²SCAN, TASK and LAK its carriers are neither clearly free nor clearly bound. In r²SCAN, TASK and LAK a band edge isn't well defined."}, {"member": "Ga", "note": "In r²SCAN, TASK and LAK it has a moment. In r²SCAN, TASK and LAK its carriers are neither clearly free nor clearly bound. In r²SCAN, TASK and LAK a band edge isn't well defined.", "TASK": 0.155, "LAK": -0.102}, {"member": "In", "note": "In r²SCAN, TASK and LAK it has a moment. In r²SCAN, TASK and LAK its carriers are neither clearly free nor clearly bound. In r²SCAN, TASK and LAK a band edge isn't well defined.", "TASK": 0.087, "LAK": -0.225}], "agreement": {"margin": 0.01, "LAK against TASK": {"on_each_member's_sign": {"agree": 0, "disagree": 2}, "on_each_pair's_order": {"agree": 1, "disagree": 0}, "mean_difference": -0.284, "mean_absolute_difference_as_percent_of_the_mean_size": 235.1, "mean_absolute_difference_in_changes_between_members_as_percent_of_their_mean_size": 80.9}}}]}